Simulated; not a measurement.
{"material": "amorphous Sc₀.₈Hf₀.₂O₁.₃₇N₀.₁₅ on GaN", "family": "amorphous insulators on GaN and silicon carbide", "design": {"channel": "GaN", "host": "Sc", "guest": "Hf", "share": 0.2, "nitrogen": 0.1}, "what": "one periodic stack of partly crystallised Sc₀.₈Hf₀.₂O₁.₃₇N₀.₁₅ and GaN(0001), with two interfaces", "formula": "Ga120Hf9Sc36H18N128O69", "method": "Quenched from the melt with the learned potential PET-MAD, and partly relaxed in r²SCAN with the channel's inner planes held. The barriers use this stack's line-up, HSE06 edges for the channel, and dielectric-dependent PBE0 edges for the vibrating glass. The channel is two mirrored halves, whose backs are capped with hydrogen and face each other across a gap.", "check_against_measurements": {"summary": "Barriers for holes were compared with 18 photoemission values from three groups, mostly of simple oxides on GaN. A change of insulator within one group's values was 0.63 eV off, against 1.03 eV for predicting no change, but among the metal oxides alone it was hardly better than predicting no change. Barriers for electrons failed the same check (1.6 eV off, no better than no change), and oxynitrides, the interface's own dipole and the other properties are unchecked.", "properties": {"barrier for holes": {"bar": "missed, with an error in a change of 0.63 eV, where 0.5 was allowed and predicting no change gives 1.03", "least_change_taken_as_resolved": "0.65 eV"}}, "failed": {"barrier for electrons": "an error in a change of 1.63 eV, against a bar of 0.50 and 1.60 for predicting no change"}}, "known_limit": "Against 12 measured cases on GaN and SiC, ten of this method's conduction edges were within about 0.8 eV, as often high as low. MgO's was about 3 eV too low, and that of an oxide of Al and Ti 1.5 eV too high. So a change in the barrier for electrons between insulators was no better than predicting none.", "caveats": ["By our own rule, a cell is partly crystallised if its cations' strongest Bragg peak is over half a perfect crystal's. Glassy ones have 0.15 to 0.4 of it, and some lie between.", "The hybrid's gaps of these glasses can miss those of real films by about 2 eV either way. Silica's is 9.9 eV against a measured 8.9 (Afanas'ev and Stesmans, 2000), and MgO's barriers on GaN are 2.3 eV for holes and 0.1 for electrons, against a measured 1.2 and 2.8 (Supardan and colleagues, 2019)."], "quench_ps": 13.8, "partly_crystallised": true, "strongest_bragg_peak_of_the_cations": 0.638, "barriers_ev": {"electrons": 1.957, "holes": -0.074}, "r2scan_gap_at_one_k_point_ev": 1.878, "largest_force_left_ev_angstrom": 0.111, "structure_from_learned_potential": {"lattice_angstrom": [[9.567, 5.524, 0.0], [-9.567, 5.524, 0.0], [0.0, 0.0, 47.122]], "sites_fractional": [["Ga", 0.9991, 0.4993, 0.5953], ["Ga", 0.1697, 0.8346, 0.5943], ["Ga", 0.0012, 0.0038, 0.5946], ["Ga", 0.1665, 0.3343, 0.5954], ["Ga", 0.3333, 0.6672, 0.5955], ["Ga", 0.3349, 0.1683, 0.5966], ["Ga", 0.4999, 0.5016, 0.5945], ["Ga", 0.6661, 0.8323, 0.5956], ["Ga", 0.5003, 0.0011, 0.5948], ["Ga", 0.6665, 0.3326, 0.5945], ["Ga", 0.8351, 0.6678, 0.5928], ["Ga", 0.8356, 0.1675, 0.595], ["N", 0.1664, 0.6658, 0.5818], ["N", 0.3351, 0.0032, 0.5817], ["N", 0.1694, 0.1692, 0.582], ["N", 0.333, 0.5009, 0.582], ["N", 0.4989, 0.8333, 0.5818], ["N", 0.5006, 0.3347, 0.5817], ["N", 0.6666, 0.6673, 0.5813], ["N", 0.8326, 0.9995, 0.5818], ["N", 0.6681, 0.1667, 0.5818], ["N", 0.8335, 0.499, 0.5812], ["N", 0.0029, 0.8368, 0.5815], ["N", 0.0007, 0.3329, 0.5814], ["Ga", 0.1667, 0.6663, 0.5403], ["Ga", 0.3337, 0.001, 0.5403], ["Ga", 0.1675, 0.1673, 0.5404], ["Ga", 0.3331, 0.5001, 0.5403], ["Ga", 0.4998, 0.8332, 0.5404], ["Ga", 0.4999, 0.3333, 0.5403], ["Ga", 0.6664, 0.6669, 0.54], ["Ga", 0.833, 0.9997, 0.5403], ["Ga", 0.6669, 0.1665, 0.5402], ["Ga", 0.8336, 0.4995, 0.5399], ["Ga", 0.0008, 0.8343, 0.54], ["Ga", 0.0001, 0.3332, 0.5402], ["N", 0.0, 0.5, 0.5267], ["N", 0.1667, 0.8333, 0.5267], ["N", 0.0, 0.0, 0.5267], ["N", 0.1667, 0.3333, 0.5267], ["N", 0.3333, 0.6667, 0.5267], ["N", 0.3333, 0.1667, 0.5267], ["N", 0.5, 0.5, 0.5267], ["N", 0.6667, 0.8333, 0.5267], ["N", 0.5, 0.0, 0.5267], ["N", 0.6667, 0.3333, 0.5267], ["N", 0.8333, 0.6667, 0.5267], ["N", 0.8333, 0.1667, 0.5267], ["Ga", 0.0, 0.5, 0.4852], ["Ga", 0.1667, 0.8333, 0.4852], ["Ga", 0.0, 0.0, 0.4852], ["Ga", 0.1667, 0.3333, 0.4852], ["Ga", 0.3333, 0.6667, 0.4852], ["Ga", 0.3333, 0.1667, 0.4852], ["Ga", 0.5, 0.5, 0.4852], ["Ga", 0.6667, 0.8333, 0.4852], ["Ga", 0.5, 0.0, 0.4852], ["Ga", 0.6667, 0.3333, 0.4852], ["Ga", 0.8333, 0.6667, 0.4852], ["Ga", 0.8333, 0.1667, 0.4852], ["N", 0.1667, 0.6667, 0.4716], ["N", 0.3333, 1.0, 0.4716], ["N", 0.1667, 0.1667, 0.4716], ["N", 0.3333, 0.5, 0.4716], ["N", 0.5, 0.8333, 0.4716], ["N", 0.5, 0.3333, 0.4716], ["N", 0.6667, 0.6667, 0.4716], ["N", 0.8333, 1.0, 0.4716], ["N", 0.6667, 0.1667, 0.4716], ["N", 0.8333, 0.5, 0.4716], ["N", 0.0, 0.8333, 0.4716], ["N", 1.0, 0.3333, 0.4716], ["Ga", 0.1667, 0.6667, 0.4301], ["Ga", 0.3333, 1.0, 0.4301], ["Ga", 0.1667, 0.1667, 0.4301], ["Ga", 0.3333, 0.5, 0.4301], ["Ga", 0.5, 0.8333, 0.4301], ["Ga", 0.5, 0.3333, 0.4301], ["Ga", 0.6667, 0.6667, 0.4301], ["Ga", 0.8333, 1.0, 0.4301], ["Ga", 0.6667, 0.1667, 0.4301], ["Ga", 0.8333, 0.5, 0.4301], ["Ga", 0.0, 0.8333, 0.4301], ["Ga", 1.0, 0.3333, 0.4301], ["N", 0.0, 0.5, 0.4165], ["N", 0.1667, 0.8333, 0.4165], ["N", 0.0, 0.0, 0.4165], ["N", 0.1667, 0.3333, 0.4165], ["N", 0.3333, 0.6667, 0.4165], ["N", 0.3333, 0.1667, 0.4165], ["N", 0.5, 0.5, 0.4165], ["N", 0.6667, 0.8333, 0.4165], ["N", 0.5, 0.0, 0.4165], ["N", 0.6667, 0.3333, 0.4165], ["N", 0.8333, 0.6667, 0.4165], ["N", 0.8333, 0.1667, 0.4165], ["Ga", 0.0, 0.5, 0.375], ["Ga", 0.1667, 0.8333, 0.375], ["Ga", 0.0, 0.0, 0.375], ["Ga", 0.1667, 0.3333, 0.375], ["Ga", 0.3333, 0.6667, 0.375], ["Ga", 0.3333, 0.1667, 0.375], ["Ga", 0.5, 0.5, 0.375], ["Ga", 0.6667, 0.8333, 0.375], ["Ga", 0.5, 0.0, 0.375], ["Ga", 0.6667, 0.3333, 0.375], ["Ga", 0.8333, 0.6667, 0.375], ["Ga", 0.8333, 0.1667, 0.375], ["N", 0.1667, 0.6667, 0.3614], ["N", 0.3333, 1.0, 0.3614], ["N", 0.1667, 0.1667, 0.3614], ["N", 0.3333, 0.5, 0.3614], ["N", 0.5, 0.8333, 0.3614], ["N", 0.5, 0.3333, 0.3614], ["N", 0.6667, 0.6667, 0.3614], ["N", 0.8333, 1.0, 0.3614], ["N", 0.6667, 0.1667, 0.3614], ["N", 0.8333, 0.5, 0.3614], ["N", 0.0, 0.8333, 0.3614], ["N", 1.0, 0.3333, 0.3614], ["H", 0.3333, 1.0, 0.3397], ["H", 0.1667, 0.1667, 0.3397], ["H", 0.3333, 0.5, 0.3397], ["H", 0.5, 0.8333, 0.3397], ["H", 0.6667, 0.6667, 0.3397], ["H", 0.6667, 0.1667, 0.3397], ["H", 0.8333, 0.5, 0.3397], ["H", 0.0, 0.8333, 0.3397], ["H", 1.0, 0.3333, 0.3397], ["Ga", 0.9993, 0.5005, 0.0009], ["Ga", 0.1682, 0.8363, 0.0036], ["Ga", 0.9989, 0.0009, 0.0078], ["Ga", 0.1666, 0.3361, 0.9988], ["Ga", 0.3334, 0.6683, 0.0007], ["Ga", 0.333, 0.1711, 0.9986], ["Ga", 0.5008, 0.5023, 0.9987], ["Ga", 0.6637, 0.8307, 0.9987], ["Ga", 0.5039, 0.0031, 0.0008], ["Ga", 0.6647, 0.3333, 0.9995], ["Ga", 0.829, 0.6657, 0.9991], ["Ga", 0.833, 0.1715, 0.9997], ["N", 0.1655, 0.6665, 0.0145], ["N", 0.3355, 0.0054, 0.0143], ["N", 0.1653, 0.1697, 0.0137], ["N", 0.3328, 0.4997, 0.013], ["N", 0.5005, 0.8338, 0.014], ["N", 0.4998, 0.3359, 0.0132], ["N", 0.6653, 0.6673, 0.0137], ["N", 0.8304, 0.0012, 0.0125], ["N", 0.6692, 0.1708, 0.0144], ["N", 0.8327, 0.5009, 0.0132], ["N", 0.9966, 0.8322, 0.014], ["N", 0.0014, 0.3347, 0.0136], ["Ga", 0.1669, 0.6658, 0.0557], ["Ga", 0.3348, 0.0018, 0.0554], ["Ga", 0.169, 0.1693, 0.0558], ["Ga", 0.3339, 0.5, 0.0547], ["Ga", 0.5001, 0.8334, 0.0551], ["Ga", 0.5005, 0.3341, 0.0546], ["Ga", 0.6661, 0.6664, 0.0548], ["Ga", 0.8304, 0.0, 0.0556], ["Ga", 0.6669, 0.1677, 0.0553], ["Ga", 0.8329, 0.4997, 0.0548], ["Ga", 0.9989, 0.831, 0.0563], ["Ga", 0.0005, 0.3335, 0.055], ["N", 0.0, 0.5, 0.0687], ["N", 0.1667, 0.8333, 0.0687], ["N", 0.0, 0.0, 0.0687], ["N", 0.1667, 0.3333, 0.0687], ["N", 0.3333, 0.6667, 0.0687], ["N", 0.3333, 0.1667, 0.0687], ["N", 0.5, 0.5, 0.0687], ["N", 0.6667, 0.8333, 0.0687], ["N", 0.5, 0.0, 0.0687], ["N", 0.6667, 0.3333, 0.0687], ["N", 0.8333, 0.6667, 0.0687], ["N", 0.8333, 0.1667, 0.0687], ["Ga", 0.0, 0.5, 0.1102], ["Ga", 0.1667, 0.8333, 0.1102], ["Ga", 0.0, 0.0, 0.1102], ["Ga", 0.1667, 0.3333, 0.1102], ["Ga", 0.3333, 0.6667, 0.1102], ["Ga", 0.3333, 0.1667, 0.1102], ["Ga", 0.5, 0.5, 0.1102], ["Ga", 0.6667, 0.8333, 0.1102], ["Ga", 0.5, 0.0, 0.1102], ["Ga", 0.6667, 0.3333, 0.1102], ["Ga", 0.8333, 0.6667, 0.1102], ["Ga", 0.8333, 0.1667, 0.1102], ["N", 0.1667, 0.6667, 0.1238], ["N", 0.3333, 1.0, 0.1238], ["N", 0.1667, 0.1667, 0.1238], ["N", 0.3333, 0.5, 0.1238], ["N", 0.5, 0.8333, 0.1238], ["N", 0.5, 0.3333, 0.1238], ["N", 0.6667, 0.6667, 0.1238], ["N", 0.8333, 1.0, 0.1238], ["N", 0.6667, 0.1667, 0.1238], ["N", 0.8333, 0.5, 0.1238], ["N", 0.0, 0.8333, 0.1238], ["N", 1.0, 0.3333, 0.1238], ["Ga", 0.1667, 0.6667, 0.1653], ["Ga", 0.3333, 1.0, 0.1653], ["Ga", 0.1667, 0.1667, 0.1653], ["Ga", 0.3333, 0.5, 0.1653], ["Ga", 0.5, 0.8333, 0.1653], ["Ga", 0.5, 0.3333, 0.1653], ["Ga", 0.6667, 0.6667, 0.1653], ["Ga", 0.8333, 1.0, 0.1653], ["Ga", 0.6667, 0.1667, 0.1653], ["Ga", 0.8333, 0.5, 0.1653], ["Ga", 0.0, 0.8333, 0.1653], ["Ga", 1.0, 0.3333, 0.1653], ["N", 0.0, 0.5, 0.1789], ["N", 0.1667, 0.8333, 0.1789], ["N", 0.0, 0.0, 0.1789], ["N", 0.1667, 0.3333, 0.1789], ["N", 0.3333, 0.6667, 0.1789], ["N", 0.3333, 0.1667, 0.1789], ["N", 0.5, 0.5, 0.1789], ["N", 0.6667, 0.8333, 0.1789], ["N", 0.5, 0.0, 0.1789], ["N", 0.6667, 0.3333, 0.1789], ["N", 0.8333, 0.6667, 0.1789], ["N", 0.8333, 0.1667, 0.1789], ["Ga", 0.0, 0.5, 0.2205], ["Ga", 0.1667, 0.8333, 0.2205], ["Ga", 0.0, 0.0, 0.2205], ["Ga", 0.1667, 0.3333, 0.2205], ["Ga", 0.3333, 0.6667, 0.2205], ["Ga", 0.3333, 0.1667, 0.2205], ["Ga", 0.5, 0.5, 0.2205], ["Ga", 0.6667, 0.8333, 0.2205], ["Ga", 0.5, 0.0, 0.2205], ["Ga", 0.6667, 0.3333, 0.2205], ["Ga", 0.8333, 0.6667, 0.2205], ["Ga", 0.8333, 0.1667, 0.2205], ["N", 0.1667, 0.6667, 0.234], ["N", 0.3333, 1.0, 0.234], ["N", 0.1667, 0.1667, 0.234], ["N", 0.3333, 0.5, 0.234], ["N", 0.5, 0.8333, 0.234], ["N", 0.5, 0.3333, 0.234], ["N", 0.6667, 0.6667, 0.234], ["N", 0.8333, 1.0, 0.234], ["N", 0.6667, 0.1667, 0.234], ["N", 0.8333, 0.5, 0.234], ["N", 0.0, 0.8333, 0.234], ["N", 1.0, 0.3333, 0.234], ["H", 0.3333, 1.0, 0.2557], ["H", 0.1667, 0.1667, 0.2557], ["H", 0.3333, 0.5, 0.2557], ["H", 0.5, 0.8333, 0.2557], ["H", 0.6667, 0.6667, 0.2557], ["H", 0.6667, 0.1667, 0.2557], ["H", 0.8333, 0.5, 0.2557], ["H", 0.0, 0.8333, 0.2557], ["H", 1.0, 0.3333, 0.2557], ["O", 0.6589, 0.1959, 0.8019], ["Sc", 0.4431, 0.6917, 0.7463], ["Sc", 0.0701, 0.0056, 0.7616], ["Hf", 0.2045, 0.8076, 0.8315], ["O", 0.1598, 0.3391, 0.9588], ["O", 0.8126, 0.4805, 0.6841], ["O", 0.4888, 0.1553, 0.9144], ["O", 0.8448, 0.8333, 0.9066], ["Sc", 0.68, 0.5164, 0.6525], ["Sc", 0.3421, 0.0098, 0.9462], ["O", 0.5181, 0.3526, 0.6806], ["O", 0.3504, 0.026, 0.8457], ["O", 0.7046, 0.4908, 0.7856], ["O", 0.8387, 0.0252, 0.6861], ["O", 0.1089, 0.0937, 0.8017], ["Sc", 0.3369, 0.9981, 0.8865], ["O", 0.1742, 0.8387, 0.9646], ["O", 0.2025, 0.213, 0.7491], ["Sc", 0.669, 0.295, 0.7631], ["O", 0.175, 0.2222, 0.6864], ["Sc", 0.8255, 0.51, 0.9351], ["N", 0.3189, 0.7049, 0.8427], ["Sc", 0.3906, 0.6294, 0.8109], ["O", 0.3353, 0.3447, 0.9139], ["O", 0.841, 0.1987, 0.9608], ["O", 0.8387, 0.165, 0.635], ["Sc", 0.8275, 0.3314, 0.6583], ["O", 0.3279, 0.5042, 0.6814], ["O", 0.894, 0.0243, 0.8569], ["O", 0.9849, 0.3397, 0.6826], ["O", 0.5591, 0.6807, 0.7833], ["O", 0.7792, 0.6896, 0.7385], ["O", 0.5234, 0.1178, 0.7418], ["Sc", 0.4921, 0.1655, 0.6622], ["O", 0.0167, 0.8443, 0.8458], ["Sc", 0.2259, 0.7708, 0.7678], ["O", 0.1669, 0.335, 0.6353], ["Sc", 0.5125, 0.4626, 0.7764], ["Sc", 0.1596, 0.5071, 0.6585], ["O", 0.0096, 0.2894, 0.7998], ["Sc", 0.4971, 0.3421, 0.9342], ["O", 0.4983, 0.0039, 0.6345], ["Sc", 0.5094, 0.9756, 0.7135], ["O", 0.6492, 0.8297, 0.6343], ["O", 0.6593, 0.1514, 0.6808], ["O", 0.6633, 0.3345, 0.9595], ["Hf", 0.689, 0.508, 0.7133], ["N", 0.0003, 0.8534, 0.6927], ["Hf", 0.9475, 0.9538, 0.824], ["O", 0.3269, 0.6646, 0.6355], ["O", 0.5075, 0.8429, 0.6793], ["O", 0.3261, 0.6677, 0.9611], ["Hf", 0.3135, 0.6891, 0.8859], ["O", 0.917, 0.8301, 0.785], ["O", 0.6354, 0.8461, 0.7333], ["Hf", 0.9985, 0.3353, 0.9339], ["Hf", 0.1613, 0.6888, 0.9393], ["Hf", 0.166, 0.838, 0.7084], ["N", 0.3506, 0.9849, 0.6881], ["Sc", 0.8161, 0.1582, 0.794], ["O", 0.3531, 0.1886, 0.6356], ["Sc", 0.4551, 0.1088, 0.8094], ["O", 0.9986, 0.6685, 0.9162], ["O", 0.6578, 0.8174, 0.9598], ["N", 0.3362, 0.8429, 0.9162], ["O", 0.9106, 0.9977, 0.7401], ["O", 0.8364, 0.3401, 0.9158], ["Hf", 0.6642, 0.1653, 0.9345], ["Sc", 0.0155, 0.8226, 0.8898], ["Sc", 0.2367, 0.3718, 0.7181], ["N", 0.5201, 0.0158, 0.9615], ["O", 0.7886, 0.9663, 0.801], ["Sc", 0.839, 0.0053, 0.896], ["O", 0.0707, 0.6975, 0.7988], ["Sc", 0.6851, 0.6853, 0.9325], ["O", 0.5035, 0.5097, 0.6345], ["O", 0.18, 0.7926, 0.8745], ["O", 0.207, 0.9571, 0.7456], ["Sc", 0.6729, 0.9989, 0.6568], ["O", 0.8201, 0.4577, 0.7391], ["N", 0.4714, 0.6793, 0.9082], ["O", 0.1736, 0.8379, 0.6337], ["O", 0.0693, 0.3762, 0.7327], ["O", 0.0063, 0.5052, 0.9607], ["N", 0.3198, 0.1742, 0.9592], ["Sc", 0.3392, 0.3372, 0.6591], ["O", 0.1693, 0.5251, 0.9128], ["Sc", 0.3338, 0.8388, 0.6569], ["O", 0.3999, 0.4978, 0.7419], ["Sc", 0.1827, 0.1762, 0.9293], ["O", 0.1803, 0.0066, 0.9073], ["Sc", 0.376, 0.1673, 0.7421], ["O", 0.0598, 0.6777, 0.7391], ["O", 0.6681, 0.3337, 0.6342], ["Sc", 0.514, 0.8441, 0.9366], ["Sc", 0.0057, 0.839, 0.6498], ["O", 0.4988, 0.5076, 0.9589], ["O", 0.5443, 0.3696, 0.7389], ["O", 0.153, 0.6642, 0.6851], ["O", 0.8145, 0.6568, 0.9606], ["Hf", 0.813, 0.8385, 0.7054], ["Sc", 0.9919, 0.5001, 0.7151], ["O", 0.6706, 0.0137, 0.9119], ["Sc", 0.7427, 0.8345, 0.7683], ["O", 0.3519, 0.8081, 0.7324], ["Sc", 0.0111, 0.1622, 0.6594], ["O", 0.9943, 0.477, 0.634], ["O", 0.7923, 0.188, 0.7525], ["Sc", 0.1768, 0.2946, 0.7887], ["O", 0.2968, 0.6432, 0.7775], ["O", 0.0055, 0.0087, 0.6342], ["O", 0.3566, 0.4352, 0.8059], ["O", 0.6665, 0.5063, 0.9155], ["N", 0.6732, 0.655, 0.6844], ["O", 0.4306, 0.2338, 0.7829], ["Sc", 0.5106, 0.6726, 0.6621], ["O", 0.8421, 0.672, 0.6319], ["Sc", 0.9068, 0.1736, 0.7237], ["Sc", 0.3454, 0.5146, 0.9345], ["Sc", 0.8925, 0.6355, 0.7717], ["O", 0.0017, 0.175, 0.9144], ["O", 0.3369, 0.9145, 0.7974]]}, "structure_after_r2scan": {"lattice_angstrom": [[9.567, 5.524, 0.0], [-9.567, 5.524, 0.0], [0.0, 0.0, 47.122]], "sites_fractional": [["Ga", 0.999, 0.4979, 0.5955], ["Ga", 0.1696, 0.8334, 0.5945], ["Ga", 0.0009, 0.0022, 0.595], ["Ga", 0.1662, 0.3326, 0.5957], ["Ga", 0.3329, 0.6657, 0.5957], ["Ga", 0.3348, 0.1671, 0.5968], ["Ga", 0.4997, 0.5002, 0.5949], ["Ga", 0.6656, 0.831, 0.5957], ["Ga", 0.4999, 0.9998, 0.5952], ["Ga", 0.6662, 0.3314, 0.5946], ["Ga", 0.8348, 0.6665, 0.593], ["Ga", 0.8353, 0.166, 0.5951], ["N", 0.1662, 0.6647, 0.5818], ["N", 0.3349, 0.0021, 0.5818], ["N", 0.1689, 0.1677, 0.5822], ["N", 0.3328, 0.4995, 0.5821], ["N", 0.4985, 0.8321, 0.5818], ["N", 0.5004, 0.3337, 0.5818], ["N", 0.6663, 0.6661, 0.5813], ["N", 0.8325, 0.9982, 0.5818], ["N", 0.6678, 0.1655, 0.5819], ["N", 0.8335, 0.498, 0.5812], ["N", 0.0027, 0.8357, 0.5815], ["N", 0.0006, 0.3315, 0.5815], ["Ga", 0.1666, 0.6662, 0.5405], ["Ga", 0.3338, 0.0009, 0.5405], ["Ga", 0.1675, 0.1672, 0.5407], ["Ga", 0.333, 0.5, 0.5406], ["Ga", 0.4996, 0.8331, 0.5406], ["Ga", 0.4998, 0.3332, 0.5405], ["Ga", 0.6662, 0.6668, 0.5402], ["Ga", 0.8331, 0.9997, 0.5405], ["Ga", 0.6669, 0.1664, 0.5404], ["Ga", 0.8336, 0.4993, 0.5401], ["Ga", 0.0008, 0.8342, 0.5402], ["Ga", 0.0002, 0.3331, 0.5404], ["N", 0.0, 0.5, 0.5267], ["N", 0.1667, 0.8333, 0.5267], ["N", 0.0, 0.0, 0.5267], ["N", 0.1667, 0.3333, 0.5267], ["N", 0.3333, 0.6667, 0.5267], ["N", 0.3333, 0.1667, 0.5267], ["N", 0.5, 0.5, 0.5267], ["N", 0.6667, 0.8333, 0.5267], ["N", 0.5, 0.0, 0.5267], ["N", 0.6667, 0.3333, 0.5267], ["N", 0.8333, 0.6667, 0.5267], ["N", 0.8333, 0.1667, 0.5267], ["Ga", 0.0, 0.5, 0.4852], ["Ga", 0.1667, 0.8333, 0.4852], ["Ga", 0.0, 0.0, 0.4852], ["Ga", 0.1667, 0.3333, 0.4852], ["Ga", 0.3333, 0.6667, 0.4852], ["Ga", 0.3333, 0.1667, 0.4852], ["Ga", 0.5, 0.5, 0.4852], ["Ga", 0.6667, 0.8333, 0.4852], ["Ga", 0.5, 0.0, 0.4852], ["Ga", 0.6667, 0.3333, 0.4852], ["Ga", 0.8333, 0.6667, 0.4852], ["Ga", 0.8333, 0.1667, 0.4852], ["N", 0.1667, 0.6667, 0.4716], ["N", 0.3333, 1.0, 0.4716], ["N", 0.1667, 0.1667, 0.4716], ["N", 0.3333, 0.5, 0.4716], ["N", 0.5, 0.8333, 0.4716], ["N", 0.5, 0.3333, 0.4716], ["N", 0.6667, 0.6667, 0.4716], ["N", 0.8333, 1.0, 0.4716], ["N", 0.6667, 0.1667, 0.4716], ["N", 0.8333, 0.5, 0.4716], ["N", 0.0, 0.8333, 0.4716], ["N", 1.0, 0.3333, 0.4716], ["Ga", 0.1667, 0.6667, 0.4301], ["Ga", 0.3333, 1.0, 0.4301], ["Ga", 0.1667, 0.1667, 0.4301], ["Ga", 0.3333, 0.5, 0.4301], ["Ga", 0.5, 0.8333, 0.4301], ["Ga", 0.5, 0.3333, 0.4301], ["Ga", 0.6667, 0.6667, 0.4301], ["Ga", 0.8333, 1.0, 0.4301], ["Ga", 0.6667, 0.1667, 0.4301], ["Ga", 0.8333, 0.5, 0.4301], ["Ga", 0.0, 0.8333, 0.4301], ["Ga", 1.0, 0.3333, 0.4301], ["N", 0.0, 0.5, 0.4165], ["N", 0.1667, 0.8333, 0.4165], ["N", 0.0, 0.0, 0.4165], ["N", 0.1667, 0.3333, 0.4165], ["N", 0.3333, 0.6667, 0.4165], ["N", 0.3333, 0.1667, 0.4165], ["N", 0.5, 0.5, 0.4165], ["N", 0.6667, 0.8333, 0.4165], ["N", 0.5, 0.0, 0.4165], ["N", 0.6667, 0.3333, 0.4165], ["N", 0.8333, 0.6667, 0.4165], ["N", 0.8333, 0.1667, 0.4165], ["Ga", 0.0, 0.5, 0.375], ["Ga", 0.1667, 0.8333, 0.375], ["Ga", 0.0, 0.0, 0.375], ["Ga", 0.1667, 0.3333, 0.375], ["Ga", 0.3333, 0.6667, 0.375], ["Ga", 0.3333, 0.1667, 0.375], ["Ga", 0.5, 0.5, 0.375], ["Ga", 0.6667, 0.8333, 0.375], ["Ga", 0.5, 0.0, 0.375], ["Ga", 0.6667, 0.3333, 0.375], ["Ga", 0.8333, 0.6667, 0.375], ["Ga", 0.8333, 0.1667, 0.375], ["N", 0.1667, 0.6667, 0.3614], ["N", 0.3333, 1.0, 0.3614], ["N", 0.1667, 0.1667, 0.3614], ["N", 0.3333, 0.5, 0.3614], ["N", 0.5, 0.8333, 0.3614], ["N", 0.5, 0.3333, 0.3614], ["N", 0.6667, 0.6667, 0.3614], ["N", 0.8333, 1.0, 0.3614], ["N", 0.6667, 0.1667, 0.3614], ["N", 0.8333, 0.5, 0.3614], ["N", 0.0, 0.8333, 0.3614], ["N", 1.0, 0.3333, 0.3614], ["H", 0.3333, 1.0, 0.3397], ["H", 0.1667, 0.1667, 0.3397], ["H", 0.3333, 0.5, 0.3397], ["H", 0.5, 0.8333, 0.3397], ["H", 0.6667, 0.6667, 0.3397], ["H", 0.6667, 0.1667, 0.3397], ["H", 0.8333, 0.5, 0.3397], ["H", 0.0, 0.8333, 0.3397], ["H", 1.0, 0.3333, 0.3397], ["Ga", 0.9995, 0.4993, 0.0007], ["Ga", 0.1686, 0.8352, 0.0033], ["Ga", 0.9994, 0.0003, 0.0072], ["Ga", 0.1668, 0.335, 0.9987], ["Ga", 0.3339, 0.667, 0.0006], ["Ga", 0.3331, 0.1697, 0.9983], ["Ga", 0.5013, 0.501, 0.9986], ["Ga", 0.6637, 0.8289, 0.9986], ["Ga", 0.5043, 0.0018, 0.0005], ["Ga", 0.665, 0.3319, 0.9992], ["Ga", 0.8289, 0.6641, 0.9989], ["Ga", 0.8331, 0.1706, 0.9996], ["N", 0.1659, 0.6654, 0.0144], ["N", 0.3356, 0.0041, 0.0142], ["N", 0.1656, 0.169, 0.0138], ["N", 0.3334, 0.4986, 0.013], ["N", 0.5009, 0.8325, 0.014], ["N", 0.5004, 0.3349, 0.0131], ["N", 0.6657, 0.666, 0.0137], ["N", 0.8307, 0.0002, 0.0126], ["N", 0.6696, 0.1702, 0.0144], ["N", 0.8328, 0.4996, 0.0131], ["N", 0.997, 0.8315, 0.0139], ["N", 0.0017, 0.3339, 0.0136], ["Ga", 0.1668, 0.6657, 0.0555], ["Ga", 0.335, 0.0018, 0.0551], ["Ga", 0.169, 0.1693, 0.0556], ["Ga", 0.3339, 0.4999, 0.0545], ["Ga", 0.5, 0.8333, 0.0549], ["Ga", 0.5006, 0.334, 0.0544], ["Ga", 0.666, 0.6661, 0.0547], ["Ga", 0.8304, 0.9999, 0.0553], ["Ga", 0.6669, 0.1677, 0.0551], ["Ga", 0.8328, 0.4994, 0.0546], ["Ga", 0.9989, 0.831, 0.056], ["Ga", 0.0006, 0.3335, 0.0549], ["N", 0.0, 0.5, 0.0687], ["N", 0.1667, 0.8333, 0.0687], ["N", 0.0, 0.0, 0.0687], ["N", 0.1667, 0.3333, 0.0687], ["N", 0.3333, 0.6667, 0.0687], ["N", 0.3333, 0.1667, 0.0687], ["N", 0.5, 0.5, 0.0687], ["N", 0.6667, 0.8333, 0.0687], ["N", 0.5, 0.0, 0.0687], ["N", 0.6667, 0.3333, 0.0687], ["N", 0.8333, 0.6667, 0.0687], ["N", 0.8333, 0.1667, 0.0687], ["Ga", 0.0, 0.5, 0.1102], ["Ga", 0.1667, 0.8333, 0.1102], ["Ga", 0.0, 0.0, 0.1102], ["Ga", 0.1667, 0.3333, 0.1102], ["Ga", 0.3333, 0.6667, 0.1102], ["Ga", 0.3333, 0.1667, 0.1102], ["Ga", 0.5, 0.5, 0.1102], ["Ga", 0.6667, 0.8333, 0.1102], ["Ga", 0.5, 0.0, 0.1102], ["Ga", 0.6667, 0.3333, 0.1102], ["Ga", 0.8333, 0.6667, 0.1102], ["Ga", 0.8333, 0.1667, 0.1102], ["N", 0.1667, 0.6667, 0.1238], ["N", 0.3333, 1.0, 0.1238], ["N", 0.1667, 0.1667, 0.1238], ["N", 0.3333, 0.5, 0.1238], ["N", 0.5, 0.8333, 0.1238], ["N", 0.5, 0.3333, 0.1238], ["N", 0.6667, 0.6667, 0.1238], ["N", 0.8333, 1.0, 0.1238], ["N", 0.6667, 0.1667, 0.1238], ["N", 0.8333, 0.5, 0.1238], ["N", 0.0, 0.8333, 0.1238], ["N", 1.0, 0.3333, 0.1238], ["Ga", 0.1667, 0.6667, 0.1653], ["Ga", 0.3333, 1.0, 0.1653], ["Ga", 0.1667, 0.1667, 0.1653], ["Ga", 0.3333, 0.5, 0.1653], ["Ga", 0.5, 0.8333, 0.1653], ["Ga", 0.5, 0.3333, 0.1653], ["Ga", 0.6667, 0.6667, 0.1653], ["Ga", 0.8333, 1.0, 0.1653], ["Ga", 0.6667, 0.1667, 0.1653], ["Ga", 0.8333, 0.5, 0.1653], ["Ga", 0.0, 0.8333, 0.1653], ["Ga", 1.0, 0.3333, 0.1653], ["N", 0.0, 0.5, 0.1789], ["N", 0.1667, 0.8333, 0.1789], ["N", 0.0, 0.0, 0.1789], ["N", 0.1667, 0.3333, 0.1789], ["N", 0.3333, 0.6667, 0.1789], ["N", 0.3333, 0.1667, 0.1789], ["N", 0.5, 0.5, 0.1789], ["N", 0.6667, 0.8333, 0.1789], ["N", 0.5, 0.0, 0.1789], ["N", 0.6667, 0.3333, 0.1789], ["N", 0.8333, 0.6667, 0.1789], ["N", 0.8333, 0.1667, 0.1789], ["Ga", 0.0, 0.5, 0.2205], ["Ga", 0.1667, 0.8333, 0.2205], ["Ga", 0.0, 0.0, 0.2205], ["Ga", 0.1667, 0.3333, 0.2205], ["Ga", 0.3333, 0.6667, 0.2205], ["Ga", 0.3333, 0.1667, 0.2205], ["Ga", 0.5, 0.5, 0.2205], ["Ga", 0.6667, 0.8333, 0.2205], ["Ga", 0.5, 0.0, 0.2205], ["Ga", 0.6667, 0.3333, 0.2205], ["Ga", 0.8333, 0.6667, 0.2205], ["Ga", 0.8333, 0.1667, 0.2205], ["N", 0.1667, 0.6667, 0.234], ["N", 0.3333, 1.0, 0.234], ["N", 0.1667, 0.1667, 0.234], ["N", 0.3333, 0.5, 0.234], ["N", 0.5, 0.8333, 0.234], ["N", 0.5, 0.3333, 0.234], ["N", 0.6667, 0.6667, 0.234], ["N", 0.8333, 1.0, 0.234], ["N", 0.6667, 0.1667, 0.234], ["N", 0.8333, 0.5, 0.234], ["N", 0.0, 0.8333, 0.234], ["N", 1.0, 0.3333, 0.234], ["H", 0.3333, 1.0, 0.2557], ["H", 0.1667, 0.1667, 0.2557], ["H", 0.3333, 0.5, 0.2557], ["H", 0.5, 0.8333, 0.2557], ["H", 0.6667, 0.6667, 0.2557], ["H", 0.6667, 0.1667, 0.2557], ["H", 0.8333, 0.5, 0.2557], ["H", 0.0, 0.8333, 0.2557], ["H", 1.0, 0.3333, 0.2557], ["O", 0.6643, 0.1903, 0.8019], ["Sc", 0.4468, 0.6862, 0.7463], ["Sc", 0.0712, 0.9982, 0.7617], ["Hf", 0.2064, 0.8024, 0.8314], ["O", 0.1586, 0.3352, 0.959], ["O", 0.8105, 0.4762, 0.6837], ["O", 0.4888, 0.1506, 0.9145], ["O", 0.8454, 0.8292, 0.9068], ["Sc", 0.6806, 0.5138, 0.653], ["Sc", 0.3416, 0.0046, 0.9457], ["O", 0.5163, 0.3481, 0.681], ["O", 0.3519, 0.0211, 0.8458], ["O", 0.7106, 0.4833, 0.7859], ["O", 0.8386, 0.0211, 0.6863], ["O", 0.1172, 0.0779, 0.8028], ["Sc", 0.3365, 0.9927, 0.8863], ["O", 0.1747, 0.8341, 0.9645], ["O", 0.2046, 0.2068, 0.7502], ["Sc", 0.6755, 0.2884, 0.7631], ["O", 0.1728, 0.2183, 0.687], ["Sc", 0.8253, 0.506, 0.9348], ["N", 0.3207, 0.7016, 0.8426], ["Sc", 0.3971, 0.6267, 0.8112], ["O", 0.335, 0.3398, 0.9139], ["O", 0.8409, 0.196, 0.9608], ["O", 0.8369, 0.1606, 0.6349], ["Sc", 0.8251, 0.3268, 0.6584], ["O", 0.327, 0.4995, 0.6816], ["O", 0.9002, 0.0174, 0.857], ["O", 0.9824, 0.3339, 0.682], ["O", 0.5646, 0.6771, 0.7833], ["O", 0.7784, 0.6831, 0.7386], ["O", 0.5236, 0.109, 0.7434], ["Sc", 0.49, 0.1607, 0.6628], ["O", 0.014, 0.832, 0.8458], ["Sc", 0.2295, 0.7651, 0.768], ["O", 0.1665, 0.3308, 0.6355], ["Sc", 0.5214, 0.4607, 0.7772], ["Sc", 0.1581, 0.5019, 0.6589], ["O", 0.023, 0.2783, 0.7997], ["Sc", 0.4962, 0.3369, 0.9338], ["O", 0.4974, 0.0004, 0.6347], ["Sc", 0.5108, 0.9697, 0.7141], ["O", 0.6475, 0.8263, 0.6343], ["O", 0.6581, 0.1475, 0.6808], ["O", 0.6628, 0.331, 0.9594], ["Hf", 0.6872, 0.5014, 0.7135], ["N", 0.0002, 0.847, 0.6931], ["Hf", 0.9489, 0.9433, 0.8238], ["O", 0.3248, 0.6597, 0.6356], ["O", 0.5071, 0.8389, 0.6793], ["O", 0.3258, 0.6633, 0.9614], ["Hf", 0.3132, 0.6835, 0.8856], ["O", 0.9172, 0.8226, 0.7849], ["O", 0.6373, 0.8433, 0.7333], ["Hf", 0.9989, 0.3312, 0.9336], ["Hf", 0.1609, 0.6838, 0.9393], ["Hf", 0.1664, 0.8327, 0.7089], ["N", 0.3511, 0.9796, 0.6884], ["Sc", 0.8261, 0.157, 0.7947], ["O", 0.3524, 0.1857, 0.6357], ["Sc", 0.4598, 0.1033, 0.8097], ["O", 0.9987, 0.6643, 0.9165], ["O", 0.6567, 0.8122, 0.96], ["N", 0.335, 0.8364, 0.9163], ["O", 0.9124, 0.9929, 0.7403], ["O", 0.8366, 0.3362, 0.9158], ["Hf", 0.6648, 0.1613, 0.934], ["Sc", 0.015, 0.8162, 0.8893], ["Sc", 0.2405, 0.3666, 0.7192], ["N", 0.52, 0.0124, 0.9614], ["O", 0.794, 0.9638, 0.801], ["Sc", 0.8389, 0.9998, 0.8956], ["O", 0.0731, 0.6911, 0.7987], ["Sc", 0.6849, 0.6817, 0.932], ["O", 0.5027, 0.506, 0.6347], ["O", 0.182, 0.7874, 0.8746], ["O", 0.2094, 0.9514, 0.7459], ["Sc", 0.6723, 0.9948, 0.6572], ["O", 0.822, 0.4526, 0.7387], ["N", 0.4708, 0.6733, 0.9085], ["O", 0.1732, 0.835, 0.6337], ["O", 0.0732, 0.3749, 0.7316], ["O", 0.0054, 0.5013, 0.9608], ["N", 0.3168, 0.1683, 0.9591], ["Sc", 0.3383, 0.3331, 0.6597], ["O", 0.1689, 0.5195, 0.9131], ["Sc", 0.333, 0.8343, 0.6572], ["O", 0.4079, 0.4931, 0.742], ["Sc", 0.1809, 0.1696, 0.9284], ["O", 0.1798, 0.0017, 0.907], ["Sc", 0.3784, 0.1615, 0.744], ["O", 0.0614, 0.6723, 0.7394], ["O", 0.6668, 0.3308, 0.6342], ["Sc", 0.5135, 0.8396, 0.9364], ["Sc", 0.0054, 0.8347, 0.6502], ["O", 0.4982, 0.5025, 0.959], ["O", 0.5479, 0.361, 0.7399], ["O", 0.1528, 0.6594, 0.685], ["O", 0.8139, 0.6525, 0.9606], ["Hf", 0.8134, 0.8332, 0.7058], ["Sc", 0.9931, 0.4957, 0.715], ["O", 0.6712, 0.0092, 0.912], ["Sc", 0.7456, 0.8322, 0.7682], ["O", 0.3535, 0.8009, 0.7323], ["Sc", 0.0098, 0.1585, 0.6598], ["O", 0.9937, 0.4727, 0.6339], ["O", 0.8005, 0.1872, 0.753], ["Sc", 0.1917, 0.2803, 0.7913], ["O", 0.3043, 0.6405, 0.7778], ["O", 0.0037, 0.0044, 0.6345], ["O", 0.3682, 0.4347, 0.807], ["O", 0.6655, 0.5017, 0.9154], ["N", 0.6712, 0.65, 0.6848], ["O", 0.4289, 0.2294, 0.7844], ["Sc", 0.5092, 0.6679, 0.6626], ["O", 0.8418, 0.6687, 0.6319], ["Sc", 0.9118, 0.1695, 0.7239], ["Sc", 0.3444, 0.509, 0.9347], ["Sc", 0.896, 0.6296, 0.7717], ["O", 0.0003, 0.1688, 0.9148], ["O", 0.3389, 0.9097, 0.7975]]}, "definitions": "The barrier for holes is the channel's valence edge less the insulator's, and that for electrons is the insulator's conduction edge less the channel's. By our own rule, the glass's valence edge passes over one filled level for every 20 anions, which in oxides usually puts it 0.2 to 0.7 eV under the highest, and with nitrogen can put it further. Its conduction edge passes over up to as many empty levels that are spread over fewer than ten atoms.", "run_times": ["r²SCAN and HSE06 on the channel's crystal (4 atoms): 11 s on 16 vCPUs (Intel Xeon).", "melt, quench and vibrations of the glass with PET-MAD, 6 runs (101 atoms): 1,634 to 2,618 s each on 4 vCPUs (AMD EPYC).", "r²SCAN relaxation of the glass in the DFT code, 6 runs (101 atoms): 165 to 549 s each on 16 vCPUs (Intel Xeon).", "levels of the glass in the DFT code, once with HSE06 and twice with dielectric-dependent PBE0, 6 runs (101 atoms): 316 to 961 s each on 16 vCPUs (Intel Xeon).", "melt and quench of the insulator on the channel with PET-MAD, 10 runs (290 atoms): 712 to 1,581 s each on 16 vCPUs (AMD EPYC, Intel Xeon).", "r²SCAN relaxation of the stack in the DFT code, 10 runs (380 atoms): 387 to 1,246 s each on 16 vCPUs (Intel Xeon)."]}